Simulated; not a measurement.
{"formula": "NiFeTeO6", "space_group": "P4_2nm", "property": "band gap and magnetic moments under pressure", "method": {"name": "r²SCAN+U (U = 2.4 eV on Ni and 2.5 eV on Fe), from cells of slightly less and more volume with the shape and atoms relaxed, at 0 K", "program": "dft", "known_error": "In our tests of r²SCAN on nine mostly stiff crystals without moments, the gap's dE/d ln V was on average 1.0 eV from the measured one and its dE/dP 7 meV per GPa, though a soft crystal's error per GPa can be many times that, and those tests say nothing of a magnet's slopes."}, "notes": ["The slopes leave out spin–orbit coupling, which can change them.", "The remaining notes are on the crystal's structure and ground state.", "In our tests on oxides, the gap in r²SCAN with a U missed measured ones by 0.5 eV on average, and was about as often too wide as too narrow.", "r²SCAN+U can choose the wrong magnetic order, or give one to a crystal that really has none."], "caution": "Some of these results are doubtful; see the notes after them.", "values": {"gap_slope_with_pressure_meV_per_GPa": -4.5, "gap_slope_with_log_volume_eV": 0.82, "least_direct_gap_slope_with_log_volume_eV": 1.16, "log_moment_slope_with_log_volume": 0.32, "hydrostatic_bulk_modulus_GPa": 183}, "structure": {"cell": {"a": 4.607, "c": 8.942}, "sites": [["Ni", "2a", 0, 0, 0], ["Fe", "2a", 0, 0, 0.3323], ["Te", "2a", 0, 0, 0.665], ["O", "4c", 0.1914, 0.1914, 0.5043], ["O", "4c", 0.1893, 0.1893, 0.8325], ["O", "4c", 0.1991, 0.1991, 0.1667]], "relaxed_in": "r²SCAN+U (U = 2.4 eV on Ni and 2.5 eV on Fe)", "starting_structure": "a calculated one from the Alexandria database"}, "ground_state": {"method": "r²SCAN+U", "program": "dft", "energy_above_hull_meV_per_atom": 49, "band_gap_eV": 0.29, "band_gap_with_spin_orbit_eV": 0.28, "magnetic_order": "antiferromagnetic", "kind_of_order_is_decided_in_this_method": false}, "notes_on_the_results": {"notes": ["With 1% less and more volume (steps of 0.01 in ln V), and the shape and atoms relaxed, in the same magnetic order, the pressure changes by +1.88 and −1.78 GPa, which is a bulk modulus of 183 GPa. Each 1% of volume changes a by 0.40% and c by 0.20%.", "The r²SCAN+U gap changes by −9 meV when squeezed and by +8 meV when stretched, so dE/d ln V is 0.82 eV and dE/dP is −4.5 meV per GPa.", "The least direct gap changes by −12 meV when squeezed and by +11 meV when stretched, so its dE/d ln V is 1.16 eV and its dE/dP is −6.3 meV per GPa.", "The integral of the spin density's size, which is 0.68 μB per atom, changes by −0.31% when squeezed and by +0.32% when stretched, so d ln m/d ln V is 0.32.", "A slope of under 1 eV in the volume is within the method's error, so even its sign is unsure.", "The remaining notes are on the crystal's structure and ground state.", "The ground state's band edges weren't searched for again with spin–orbit coupling, so its gap with that may be too wide."]}, "run_times": {"this_property": ["r²SCAN+U relaxation in a fixed cell, 5 runs (36 atoms, 147 k-points, spin-polarised): from 40 s (1 step) to 87 s (6 steps) on 16 vCPUs (AMD EPYC), summing to 5.4 min.", "r²SCAN+U single point with band energies, 3 runs (36 atoms, 147 k-points, bands at 42 k-points, spin-polarised): 75 s to 1.9 min each on 16 vCPUs (AMD EPYC), summing to 4.7 min.", "Together these used 2.7 vCPU-hours."]}}